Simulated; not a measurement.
{"film": "organosilicate glass (SiCOH) with one methyl group to each Si", "guest": "Mn", "charge": "0", "method": "Plane-wave PAW DFT in our DFT code, at Γ, in fixed periodic cells with one added atom of the guest. Many starts were proposed by a learned potential, and r²SCAN found every structure here, with a cutoff of 330 eV, coarse grids and a held total spin. Energies are single points at those structures, with a free spin and the program's search for lower electronic states, in r²SCAN, r²SCAN+rVV10 and PBEsol at 570 eV, and in HSE06 and DD-PBE0 at 510 eV. (The cutoffs are smooth, and the program's warnings quote their upper ends, 10% higher.) Another method may prefer another site, spin or path than r²SCAN's. DD-PBE0 is PBE0 with 1/ε∞ of exact exchange, here 0.47. A full shell with a wide gap was tested for a magnetic state only in r²SCAN. There is no spin–orbit coupling, and no thermal or zero-point term. A cell's highest filled and lowest empty Kohn–Sham levels are given where they lie at the guest, shifted for its images, which can put them outside the gap.", "cells": "The film is modelled by 5 periodic cells, with no surface, which were chosen from 12 for a low energy and a wide gap. Each was built from chosen groups, with no dangling bond, by Wooten, Winer and Weaire's bond switching on our own rough springs, at a chosen 1.3 g/cm³, so its chemistry is assumed, and a deposited film has more defects. The learned potential PET-MAD-S 1.6 then relaxed each, with or without a brief anneal, and kept whichever of 70 or more local disturbances lowered it, and r²SCAN+rVV10 relaxed it to zero stress. This record uses 3 of them.", "check_against_measurements": "This film and charge haven't been checked. In the method's main check, which it missed, singly charged ions' barriers in SiO₂ and As₂Se₃ were about a quarter too low. Six looser comparisons were from 56% too low to 31% too high, and four disputed or doubtful measurements were missed by factors of 2 to 9.", "known_errors": "Cells' barriers scatter by a median 21% of their mean. A missed chain leaves a barrier too high, and a missed site too low. Searched twice as hard from another seed, 11 barriers under 2.8 eV moved by a mean of 7% (37% at worst). Higher ones are usually too high: 11 moved by a mean of 12% (39% at worst), mostly downwards. The RPA, at r²SCAN's structures, differed from 113 full shells' barriers by a mean of 4%, and VASP's r²SCAN from 14 barriers by 1%. In cells four times as large, 9 barriers at charge +1 moved by a mean of 1.4%, and 3 other saddles weren't found again. Real films have rarer and deeper traps, and other defects, than a few small cells do.", "film_alone": {"atoms_in_a_cell": {"Si": 22, "C": 22, "O": 33, "H": 66}, "density_g_per_cm3": 1.5, "r²SCAN_permittivity_at_Γ_as_a_median_of_three_cells": {"static": 3.07, "optical": 2.14}, "gap_at_Γ_eV": {"r²SCAN": 6.06, "r²SCAN+rVV10": 5.91, "PBEsol": 5.47, "HSE06": 6.88, "DD-PBE0": 9.55}}, "definitions": "A cell's barrier is the highest top on the lowest chain of hops found that takes the guest from its lowest site to a site at least 10 Å away, and counts from the lowest site. The search, in r²SCAN, pulled the guest from the low sites in many directions, ran elastic bands between some of them, converged the saddles that mattered, and relaxed to both sides of each. The other methods were run only at the first site and r²SCAN's one or two highest tops, so they can miss their own highest. It's that atom's own barrier, with no field and no other defect. The charge is the whole cell's, and the barrier has no correction for its images. The film's strain energy is that of its atoms as they stand, with the guest taken away, over the untouched film. Its lasting change compares the last site with the first, each emptied and relaxed. Two of the film's atoms count as bonded up to 0.33 Å over their covalent radii's sum, unless both are Si, Ge, B or P and they share two or more N, O or C neighbours. A bond is listed as broken or made only if their distance also changes by over 0.5 Å, and a metal's contacts with metals, Si or Ge aren't listed.", "this_charge's_mean_energy_over_the_stablest_at_mid-gap_eV": {"r²SCAN": 0.0, "HSE06": 0.04}, "mean_barrier_eV": {"r²SCAN": 2.26, "r²SCAN+rVV10": 2.23, "PBEsol": 1.98, "HSE06": 2.59, "DD-PBE0": 2.98}, "methods_spread_percent_of_r²SCAN's": 44, "methods_agree_on_the_cells'_order": false, "rates": {"about": "log₁₀ of the rate a second of such a move, from each method's mean barrier, with an assumed prefactor of 10¹³ a second, no field, and the film and the charge unchanged. An error of 0.2 eV is 1.5 powers of ten at 400 °C.", "100 °C": {"r²SCAN": -17.5, "r²SCAN+rVV10": -17.1, "PBEsol": -13.7, "HSE06": -22.0, "DD-PBE0": -27.2, "r²SCAN's_slowest_and_fastest_cells": [-20.7, -15.5]}, "400 °C": {"r²SCAN": -3.9, "r²SCAN+rVV10": -3.7, "PBEsol": -1.8, "HSE06": -6.4, "DD-PBE0": -9.3, "r²SCAN's_slowest_and_fastest_cells": [-5.7, -2.8]}}, "by_cell": {"cell 1": {"search": "7 paths that a learned potential proposed, 221 pulls (17 of them drawing together atoms of the film that had lost a bond) and 16 bands met 160 sites and 26 converged saddles, in 15,978 force calls, of which the last 4,152 gained little or nothing.", "barrier_eV": {"r²SCAN": 2.18, "r²SCAN+rVV10": 2.15, "PBEsol": 1.9, "HSE06": 2.41, "DD-PBE0": 2.72}, "r²SCAN": {"lowest_site": {"film's_bonds_changed": {"broken": {"C–H": 1}}, "neighbours_Å": "H 1.68, C 2.10, O 2.30, O 2.41", "guest's_Bader_charge_e": 1.2, "cell's_moment_μB": 5.0, "guest's_Hirshfeld_moment_μB": 4.7, "highest_filled_level": {"over_the_film's_valence_edge_eV": 2.29, "share_on_the_guest": 0.26}, "lowest_empty_level": {"over_the_film's_valence_edge_eV": 5.56, "share_on_the_guest": 0.74}, "film's_strain_energy_eV": 5.17, "atoms_within_3.6_Å_of_the_guest_xyz": "H 1.66 -0.07 -0.26; C -1.86 -0.84 -0.50; O -0.45 2.26 0.03; O -0.30 0.97 2.18; H -1.73 -1.56 -1.31; H -2.55 -0.07 -0.87; Si -0.76 2.45 1.64; H 2.16 -0.76 2.10; Si -2.56 -1.66 0.95; O -1.36 -2.16 1.97; Si -0.19 3.18 -1.33; H -1.11 1.56 -2.87; Si 0.49 0.35 3.50"}, "highest_top": {"distance_from_the_lowest_site_Å": 1.5, "film's_bonds_changed_since_then": {"broken": {"C–H": 1}, "made": {"C–H": 1}}, "neighbours_Å": "H 1.63, O 2.33", "guest's_Bader_charge_e": 0.59, "cell's_moment_μB": 5.0, "guest's_Hirshfeld_moment_μB": 4.84, "highest_filled_level": {"over_the_film's_valence_edge_eV": 3.84, "share_on_the_guest": 0.52}, "lowest_empty_level": {"over_the_film's_valence_edge_eV": 5.47, "share_on_the_guest": 0.22}, "film's_strain_energy_eV": 2.35, "atoms_within_3.6_Å_of_the_guest_xyz": "H 1.06 0.85 0.91; C 0.61 -0.11 2.11; O -1.43 1.83 -0.20; H 0.93 -1.15 1.94; H 2.82 -0.11 0.12; O -2.10 0.71 2.03; H 1.41 0.36 2.69; Si -0.98 0.04 3.03; H 1.71 -2.20 -1.57; H -3.16 -0.14 -0.66; O 0.13 2.44 -2.19; Si -2.18 2.13 1.25; Si -1.38 2.66 -1.64; H -2.64 -1.62 -1.47"}, "hops": [{"top_eV": 1.27, "neighbours_at_the_top_Å": "H 1.78, H 1.83, C 2.07, O 2.23, O 2.64", "next_site_eV": 0.53, "neighbours_there_Å": "C 2.10, C 2.12, O 2.31, O 2.64", "guest_moves_Å": 0.7, "film's_largest_move_Å": 4.4, "lesser_sites_passed": 1}, {"top_eV": 1.31, "neighbours_at_the_top_Å": "H 1.77, H 1.84, C 2.10, O 2.29", "next_site_eV": 0.14, "neighbours_there_Å": "H 1.69, C 2.10, O 2.25", "guest_moves_Å": 1.0, "film's_largest_move_Å": 2.6}, {"top_eV": 0.49, "neighbours_at_the_top_Å": "H 1.66, C 2.08, O 2.23", "next_site_eV": 0.28, "neighbours_there_Å": "H 1.67, C 2.09, O 2.27", "guest_moves_Å": 1.8, "film's_largest_move_Å": 4.0}, {"top_eV": 2.18, "neighbours_at_the_top_Å": "H 1.63, O 2.33", "next_site_eV": 1.19, "neighbours_there_Å": "O 2.38", "guest_moves_Å": 2.6, "film's_largest_move_Å": 3.1, "lesser_sites_passed": 1}, {"top_eV": 1.43, "neighbours_at_the_top_Å": "none (the nearest is H at 2.66)", "next_site_eV": 1.2, "neighbours_there_Å": "O 2.44", "guest_moves_Å": 4.5, "film's_largest_move_Å": 0.8}, {"top_eV": 1.76, "neighbours_at_the_top_Å": "O 2.32", "next_site_eV": 1.4, "neighbours_there_Å": "O 2.42", "guest_moves_Å": 6.9, "film's_largest_move_Å": 1.6, "lesser_sites_passed": 1}], "film's_bonds_changed_at_the_end": {"made": {"C–H": 1}}, "lasting_change_in_the_film_eV": 0.0}}, "cell 2": {"search": "9 paths that a learned potential proposed, 207 pulls (25 of them drawing together atoms of the film that had lost a bond) and 7 bands met 156 sites and 28 converged saddles, in 14,906 force calls, of which the last 7,567 gained little or nothing.", "barrier_eV": {"r²SCAN": 2.5, "r²SCAN+rVV10": 2.48, "PBEsol": 2.19, "HSE06": 2.98, "DD-PBE0": 3.43}, "r²SCAN": {"lowest_site": {"film's_bonds_changed": {"broken": {"C–H": 1}}, "neighbours_Å": "H 1.69, C 2.08, O 2.32", "guest's_Bader_charge_e": 1.2, "cell's_moment_μB": 5.0, "guest's_Hirshfeld_moment_μB": 4.72, "highest_filled_level": {"over_the_film's_valence_edge_eV": 2.06, "share_on_the_guest": 0.26}, "lowest_empty_level": {"over_the_film's_valence_edge_eV": 5.3, "share_on_the_guest": 0.74}, "film's_strain_energy_eV": 5.15, "atoms_within_3.6_Å_of_the_guest_xyz": "H 0.69 0.71 1.37; C -1.42 -1.27 -0.83; O 1.75 0.15 -1.52; H -1.87 -0.60 -1.58; H -0.89 -2.04 -1.41; O -0.19 1.73 -2.06; H 1.16 -2.16 1.34; Si 1.11 1.03 -2.78; H 2.92 -0.55 1.40; H -0.11 -3.28 0.85; Si 3.30 0.23 -0.91; Si -2.82 -2.02 0.06; C 0.91 -3.21 1.21"}, "highest_top": {"distance_from_the_lowest_site_Å": 1.3, "film's_bonds_changed_since_then": {"broken": {"C–H": 1}}, "neighbours_Å": "H 1.64, H 1.65, C 1.95, O 2.12", "guest's_Bader_charge_e": 1.23, "cell's_moment_μB": 3.0, "guest's_Hirshfeld_moment_μB": 3.79, "highest_filled_level": {"over_the_film's_valence_edge_eV": 2.51, "share_on_the_guest": 0.1}, "lowest_empty_level": {"over_the_film's_valence_edge_eV": 4.7, "share_on_the_guest": 0.2}, "film's_strain_energy_eV": 8.56, "atoms_within_3.6_Å_of_the_guest_xyz": "H 1.02 -0.55 1.16; H -1.50 0.16 -0.66; C -0.43 -1.89 0.21; O 0.87 1.32 -1.41; H 0.35 -2.50 -0.25; H -1.78 2.39 -0.07; O 2.85 -0.34 -1.13; Si 2.14 0.59 -2.25; Si -0.16 2.55 -1.92; Si -1.92 -2.60 0.93; H -1.47 -1.72 -2.60; H -3.09 -0.51 1.45; C -1.21 3.19 -0.56; H -0.33 2.61 2.31"}, "hops": [{"top_eV": 2.5, "neighbours_at_the_top_Å": "H 1.64, H 1.65, C 1.95, O 2.12", "next_site_eV": 0.42, "neighbours_there_Å": "H 1.68, C 2.06, O 2.26", "guest_moves_Å": 2.4, "film's_largest_move_Å": 2.4}, {"top_eV": 1.48, "neighbours_at_the_top_Å": "H 1.77, H 1.85, C 2.06, O 2.27", "next_site_eV": 0.64, "neighbours_there_Å": "C 2.08, C 2.09, O 2.30", "guest_moves_Å": 1.8, "film's_largest_move_Å": 2.2}, {"top_eV": 1.54, "neighbours_at_the_top_Å": "H 1.77, H 1.87, C 2.07, O 2.32", "next_site_eV": 0.24, "neighbours_there_Å": "H 1.66, C 2.10, O 2.34", "guest_moves_Å": 3.5, "film's_largest_move_Å": 3.9, "lesser_sites_passed": 3}, {"top_eV": 2.18, "neighbours_at_the_top_Å": "H 1.61, O 2.41", "next_site_eV": 1.2, "neighbours_there_Å": "O 2.39, O 2.56", "guest_moves_Å": 1.4, "film's_largest_move_Å": 2.8}, {"top_eV": 2.41, "neighbours_at_the_top_Å": "O 2.32, O 2.55", "next_site_eV": 1.32, "neighbours_there_Å": "O 2.36", "guest_moves_Å": 8.7, "film's_largest_move_Å": 2.2, "lesser_sites_passed": 1}], "film's_bonds_changed_at_the_end": {"made": {"C–H": 1}}, "lasting_change_in_the_film_eV": 0.0}}, "cell 3": {"search": "7 paths that a learned potential proposed, 123 pulls (5 of them drawing together atoms of the film that had lost a bond) and 5 bands met 110 sites and 29 converged saddles, in 9,304 force calls, of which the last 3,771 gained little or nothing.", "barrier_eV": {"r²SCAN": 2.11, "r²SCAN+rVV10": 2.08, "PBEsol": 1.85, "HSE06": 2.39, "DD-PBE0": 2.79}, "r²SCAN": {"lowest_site": {"film's_bonds_changed": {"broken": {"C–H": 1}}, "neighbours_Å": "H 1.69, C 2.11, O 2.30, O 2.37", "guest's_Bader_charge_e": 1.23, "cell's_moment_μB": 5.0, "guest's_Hirshfeld_moment_μB": 4.64, "highest_filled_level": {"over_the_film's_valence_edge_eV": 2.4, "share_on_the_guest": 0.29}, "lowest_empty_level": {"over_the_film's_valence_edge_eV": 5.88, "share_on_the_guest": 0.65}, "film's_strain_energy_eV": 5.25, "atoms_within_3.6_Å_of_the_guest_xyz": "H 1.00 1.22 0.61; C -0.81 -0.77 -1.79; O 1.36 -1.84 0.30; O -1.78 0.34 1.53; H -1.33 -1.72 -1.58; H -1.54 -0.09 -2.25; O -0.38 -1.71 2.12; H -1.13 2.64 -0.34; H 3.09 0.28 -0.49; Si 0.56 -1.06 -2.96; Si -1.81 -1.03 2.44; Si 0.80 -2.69 1.59; Si 2.49 -2.03 -0.89; Si -2.26 1.92 1.71; C -2.16 2.69 0.05; O 1.40 0.33 -3.16; O 1.66 -2.11 -2.28; H -3.35 -0.80 -0.99"}, "highest_top": {"distance_from_the_lowest_site_Å": 3.5, "film's_bonds_changed_since_then": "none", "neighbours_Å": "H 1.62, O 2.27", "guest's_Bader_charge_e": 0.57, "cell's_moment_μB": 5.0, "guest's_Hirshfeld_moment_μB": 4.71, "highest_filled_level": {"over_the_film's_valence_edge_eV": 4.06, "share_on_the_guest": 0.45}, "film's_strain_energy_eV": 1.9, "atoms_within_3.6_Å_of_the_guest_xyz": "H -1.29 0.98 0.03; O 1.55 0.68 1.50; C -0.61 2.18 -0.52; O 2.06 1.43 -0.86; H 0.85 -0.62 -2.53; H -0.58 2.75 0.42; H -1.52 -0.69 -2.33; Si 0.90 2.44 -1.52; H 0.48 -2.26 -2.01; H -1.51 2.49 -1.05; Si 2.75 1.41 0.62; H -0.26 -1.44 2.90; C 1.16 -1.66 -2.62; Si 1.31 0.41 3.12; H -2.73 0.58 -2.08; H 2.53 -2.29 0.84; H 2.16 -1.74 -2.20"}, "hops": [{"top_eV": 1.22, "neighbours_at_the_top_Å": "H 1.65, C 2.05, O 2.28", "next_site_eV": 0.09, "neighbours_there_Å": "H 1.69, C 2.11, O 2.26", "guest_moves_Å": 3.4, "film's_largest_move_Å": 6.2, "lesser_sites_passed": 2}, {"top_eV": 2.11, "neighbours_at_the_top_Å": "H 1.62, O 2.27", "next_site_eV": 1.04, "neighbours_there_Å": "O 2.39", "guest_moves_Å": 2.3, "film's_largest_move_Å": 3.0}, {"top_eV": 1.95, "neighbours_at_the_top_Å": "H 1.64, O 2.38", "next_site_eV": 0.01, "neighbours_there_Å": "H 1.70, C 2.09, O 2.34", "guest_moves_Å": 1.0, "film's_largest_move_Å": 3.2, "lesser_sites_passed": 1}, {"top_eV": 1.51, "neighbours_at_the_top_Å": "H 1.77, H 1.83, C 2.02, O 2.37", "next_site_eV": 0.55, "neighbours_there_Å": "C 2.06, C 2.10, O 2.37", "guest_moves_Å": 3.2, "film's_largest_move_Å": 3.2}, {"top_eV": 1.49, "neighbours_at_the_top_Å": "H 1.75, H 1.84, C 2.05", "next_site_eV": 0.35, "neighbours_there_Å": "H 1.68, C 2.09", "guest_moves_Å": 1.9, "film's_largest_move_Å": 2.3}, {"top_eV": 0.9, "neighbours_at_the_top_Å": "H 1.66, C 2.08, O 2.43", "next_site_eV": 0.68, "neighbours_there_Å": "H 1.65, C 2.10, O 2.35", "guest_moves_Å": 3.3, "film's_largest_move_Å": 4.9}], "film's_bonds_changed_at_the_end": {"broken": {"C–H": 1}, "made": {"C–H": 1}}, "lasting_change_in_the_film_eV": 0.0}}}, "doubts": ["Some of these results are doubtful; see the notes after them."], "notes_on_the_results": {"doubts": ["At the highest top in cell 2, the state in r²SCAN, r²SCAN+rVV10, PBEsol, HSE06 and DD-PBE0 has a moment of about 3 μB, but the structure was found with 5.", "In cell 2 the single points put the barrier far from the search's own, so an electronic state probably differs."]}, "run_times": ["further relaxations at one charge, in r²SCAN at the searches' cutoff, in our DFT code, 3 runs (144 atoms): 156 to 165 s each on one H100.", "a stretch of the search for hops, in r²SCAN at the searches' cutoff, in our DFT code, 6 runs (144 atoms): 632 to 2,050 s each on one H100.", "searches for saddles and their ends with a learned potential, and not DFT, 6 runs (144 atoms): 822 to 1,160 s each on one shared H100.", "saddles from proposed paths, in r²SCAN at the searches' cutoff, in our DFT code, 3 runs (144 atoms): 417 to 491 s each on one H100.", "bands that could complete a lower chain, in r²SCAN at the searches' cutoff, in our DFT code, 2 runs (144 atoms): 30 to 109 s each on one H100.", "single points in r²SCAN, with the search for lower states, in our DFT code, 9 runs (143 to 144 atoms): 246 to 562 s each on 8 vCPUs (AMD EPYC 9755).", "single points in r²SCAN, then r²SCAN+rVV10, then PBEsol, with the search for lower states, in our DFT code, 8 runs (144 atoms): 140 to 323 s each on 8 vCPUs (AMD EPYC 9755).", "single points in HSE06, then DD-PBE0, with the search for lower states, in our DFT code, 8 runs (144 atoms): 29 to 54 s each on one H100.", "relaxations of the film with the guest taken out, in r²SCAN at the searches' cutoff, in our DFT code, 3 runs (143 atoms): 291 to 413 s each on 4 vCPUs (AMD EPYC 9755)."]}